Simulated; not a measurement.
{"material": "amorphous La₅₀Y₂₂Hf₁₆Zr₁₂ oxide", "family": "amorphous high-κ oxides", "design": {"base": "La", "second": "Zr", "second_percent": 12, "third": "Hf", "third_percent": 16, "fourth": "Y", "fourth_percent": 22, "nitrogen": 0}, "nominal_atomic_percent": {"Hf": 6.06, "La": 18.94, "O": 62.12, "Y": 8.33, "Zr": 4.55}, "method": "One cell of this glass, which learned potentials quenched from the melt and DFT then relaxed. One cell's values scatter about the glass's. Springs kept the hot anions from pairing. So fast a quench leaves more disorder than a real glass has, and the composition may really crystallise or unmix. VASP then calculated the cells in r²SCAN+rVV10 at one k-point, without spin. A cell counts as relaxed if no force is over 0.15 eV/Å. A learned potential proposes how the ions follow a strain or a field, and directions in which it slides are pinned. That can leave one cell's modulus a fifth too high. The moduli are Voigt's averages, an upper bound. Neighbours are counted within 1.32 times the cation's usual distance to its three nearest anions, and their means are over the cations. The mean bond length averages each kind of bond's median. The formation energy is from the elements' crystals and molecules, whose runs had their own cutoff and k-meshes, with no correction. The electrons' responses are plain r²SCAN's. The spectrum is of independent electrons on a finer mesh, with the empty bands raised by HSE06's shift. Tauc's line is fitted where α is 30,000 to 200,000 per cm, and no gap is given where it ends well below the cells' lowest transitions. The index is at 633 nm, from ε∞ in a finite field, with that spectrum's dispersion.", "check_against_measurements": {"summary": "Against measurements on dense films and bulk glasses of oxides and oxynitrides, this method's mean error, and its root-mean-square error in a change, were: density 1% low and 5% (45 cases); Young's modulus 18% low and 21% (29 cases); index 1% high and 3% (34 cases); dielectric constant κ 3% low and 37% (76 cases); Tauc gap 13% low and 23% (31 cases, and 1 with no value). Over amorphous materials of all sorts, they were 1% high and 2% for 50 bond lengths, and 1% high and 13% for 53 coordination numbers. No formation energy or thermal conductivity was compared.", "properties": {"density": {"bar": "met", "least_change_taken_as_resolved": "12%"}, "Young's modulus": {"bar": "missed, with an error in a change of 21% (23% among films), against a bar of 11% and 64% for predicting no change", "least_change_taken_as_resolved": "26%"}, "refractive index": {"bar": "missed, with an error in a change of 4.1% among films, against a bar of 3.5% and 19% for predicting no change", "least_change_taken_as_resolved": "7%"}, "dielectric constant κ": {"bar": "missed, with an error in a change of 37% (45% among films), against a bar of 15% and 90% for predicting no change", "least_change_taken_as_resolved": "57%"}, "Tauc gap": {"bar": "missed, with an error in a change of 23%, against a bar of 9% and 39% for predicting no change", "least_change_taken_as_resolved": "26%"}, "mean bond length": {"bar": "missed, with an error in a change of 2.7% among films, against a bar of 2% and 22% for predicting no change", "least_change_taken_as_resolved": "4%"}, "mean coordination number": {"bar": "missed, with an error in a change of 13% (15% among films), against a bar of 10% and 69% for predicting no change", "least_change_taken_as_resolved": "17%"}}}, "known_limit": "In the comparison with measurements, five of nine films with much La or Zr had a calculated κ of 1.6 to 1.8 times the measured one, though two of LaLuO₃ had a third too little. So a rise in κ that comes from adding either may not be real.", "atoms_in_the_cell": {"Hf": 6, "La": 20, "O": 62, "Y": 8, "Zr": 4}, "density_g_per_cm3": 6.408, "youngs_modulus_gpa": 99.676, "mean_coordination": 6.5, "mean_bond_length_angstrom": 2.342, "formation_energy_ev_per_atom": -3.723, "bulk_modulus_gpa": 94.186, "shear_modulus_gpa": 37.653, "failures": [], "structure_from_the_learned_potential": {"cubic_cell_side_angstrom": 11.547, "positions_angstrom": {"Hf": [[3.945, 3.973, 4.354], [6.893, 5.186, 4.449], [11.135, 11.016, 9.084], [8.903, 5.794, 8.021], [1.205, 6.185, 2.913], [10.721, 2.437, 8.953]], "La": [[0.136, 5.241, 10.695], [0.315, 4.862, 6.321], [5.846, 3.959, 7.355], [5.932, 11.321, 0.302], [8.132, 8.881, 2.38], [8.917, 8.665, 10.266], [0.165, 2.812, 3.058], [5.06, 0.663, 5.394], [3.524, 3.431, 0.684], [10.228, 11.25, 4.429], [7.325, 9.052, 6.711], [8.882, 2.73, 5.847], [3.76, 9.863, 8.388], [2.73, 0.376, 2.737], [9.723, 0.394, 0.628], [7.483, 3.174, 10.455], [6.956, 2.547, 2.474], [9.5, 5.428, 2.101], [1.626, 1.62, 6.325], [3.377, 6.742, 6.443]], "O": [[8.444, 7.168, 0.754], [10.009, 3.512, 10.496], [1.577, 10.836, 9.207], [0.832, 0.781, 4.116], [7.791, 5.154, 6.274], [2.5, 7.399, 1.779], [2.018, 9.711, 3.28], [2.474, 5.038, 10.808], [3.849, 2.363, 7.312], [1.522, 5.889, 8.148], [5.219, 6.132, 11.071], [8.785, 9.046, 4.719], [4.888, 1.719, 1.398], [5.99, 2.966, 4.966], [10.759, 10.098, 11.0], [4.427, 8.316, 9.954], [5.197, 3.379, 9.711], [10.13, 6.533, 9.473], [7.626, 4.3, 1.03], [9.887, 3.956, 7.71], [11.184, 2.803, 5.397], [1.364, 7.117, 4.765], [6.566, 0.914, 9.927], [8.199, 0.293, 6.164], [3.83, 8.521, 5.015], [2.067, 8.611, 7.263], [8.357, 3.945, 3.813], [9.779, 1.581, 2.844], [0.095, 1.169, 10.409], [3.96, 11.317, 10.394], [9.355, 0.784, 9.373], [7.524, 2.458, 7.832], [11.506, 9.562, 5.377], [2.552, 4.565, 2.989], [4.457, 5.665, 8.278], [11.213, 0.853, 7.557], [3.407, 2.052, 4.383], [0.213, 4.961, 1.436], [7.716, 7.475, 8.365], [11.107, 7.487, 2.509], [10.347, 6.723, 6.752], [2.63, 4.389, 5.839], [7.991, 10.179, 0.422], [7.728, 6.608, 3.385], [7.653, 1.392, 0.71], [2.903, 11.141, 6.04], [5.847, 8.262, 1.853], [0.908, 3.214, 8.318], [5.48, 4.66, 2.857], [5.083, 5.451, 5.379], [11.152, 5.253, 3.996], [10.301, 10.267, 2.287], [4.88, 10.886, 3.334], [7.245, 5.142, 9.059], [5.29, 8.124, 7.463], [1.006, 7.635, 10.705], [1.972, 10.688, 0.785], [5.583, 11.408, 7.512], [7.695, 10.02, 8.716], [10.417, 9.331, 8.391], [1.793, 1.935, 1.226], [2.858, 2.259, 10.24]], "Y": [[0.373, 7.75, 8.464], [3.105, 7.112, 11.21], [10.589, 7.705, 4.785], [2.868, 4.106, 8.828], [0.475, 9.154, 1.219], [6.396, 6.196, 1.27], [4.624, 1.412, 9.107], [4.07, 8.806, 2.955]], "Zr": [[1.963, 9.481, 5.294], [1.993, 0.528, 10.887], [7.648, 0.412, 8.233], [5.748, 6.898, 9.146]]}}, "structure_relaxed_by_dft": {"cubic_cell_side_angstrom": 11.532, "positions_angstrom": {"Hf": [[3.885, 3.989, 4.301], [6.876, 5.171, 4.45], [11.134, 10.997, 9.051], [8.877, 5.779, 8.021], [1.181, 6.188, 2.911], [10.681, 2.408, 8.911]], "La": [[0.116, 5.202, 10.669], [0.251, 4.85, 6.317], [5.843, 3.944, 7.357], [5.906, 11.283, 0.35], [8.106, 8.881, 2.376], [8.918, 8.653, 10.254], [0.105, 2.828, 3.058], [5.176, 0.642, 5.376], [3.57, 3.443, 0.64], [10.231, 11.247, 4.455], [7.349, 8.966, 6.705], [8.807, 2.707, 5.8], [3.78, 9.856, 8.392], [2.761, 0.408, 2.731], [9.722, 0.378, 0.623], [7.479, 3.15, 10.457], [6.977, 2.541, 2.475], [9.474, 5.463, 2.109], [1.649, 1.635, 6.296], [3.363, 6.71, 6.432]], "O": [[8.41, 7.171, 0.751], [9.991, 3.465, 10.48], [1.598, 10.833, 9.172], [0.866, 0.846, 4.093], [7.756, 5.21, 6.274], [2.445, 7.429, 1.783], [2.034, 9.733, 3.295], [2.46, 5.038, 10.797], [3.859, 2.43, 7.331], [1.515, 5.884, 8.117], [5.178, 6.1, 11.08], [8.8, 9.071, 4.711], [4.906, 1.719, 1.371], [6.197, 2.922, 4.999], [10.775, 10.073, 10.973], [4.406, 8.29, 9.939], [5.163, 3.373, 9.806], [10.12, 6.518, 9.469], [7.599, 4.298, 1.023], [9.836, 3.942, 7.699], [11.125, 2.782, 5.378], [1.365, 7.123, 4.766], [6.563, 0.891, 9.922], [8.099, 0.303, 6.121], [3.856, 8.478, 4.967], [2.1, 8.597, 7.263], [8.391, 4.02, 3.78], [9.683, 1.57, 2.906], [0.083, 1.145, 10.385], [3.967, 11.307, 10.409], [9.352, 0.74, 9.326], [7.513, 2.441, 7.856], [0.001, 9.58, 5.408], [2.545, 4.581, 2.917], [4.427, 5.628, 8.276], [11.216, 0.847, 7.511], [3.53, 2.048, 4.355], [0.174, 4.988, 1.429], [7.697, 7.445, 8.414], [11.068, 7.492, 2.536], [10.29, 6.731, 6.747], [2.527, 4.349, 5.746], [7.993, 10.165, 0.42], [7.64, 6.636, 3.385], [7.661, 1.371, 0.719], [2.945, 11.14, 6.005], [5.81, 8.286, 1.772], [0.875, 3.217, 8.315], [5.461, 4.631, 2.856], [5.042, 5.366, 5.38], [11.154, 5.245, 3.997], [10.308, 10.269, 2.299], [4.965, 10.889, 3.273], [7.206, 5.114, 9.047], [5.29, 8.073, 7.458], [0.997, 7.622, 10.691], [2.016, 10.643, 0.793], [5.557, 11.407, 7.523], [7.684, 9.982, 8.694], [10.41, 9.31, 8.367], [1.797, 1.915, 1.211], [2.817, 2.249, 10.203]], "Y": [[0.397, 7.748, 8.475], [3.086, 7.107, 11.209], [10.6, 7.738, 4.806], [2.841, 4.09, 8.82], [0.496, 9.138, 1.226], [6.375, 6.198, 1.274], [4.616, 1.424, 9.132], [4.06, 8.827, 2.914]], "Zr": [[2.007, 9.467, 5.305], [1.981, 0.527, 10.893], [7.611, 0.388, 8.22], [5.723, 6.861, 9.149]]}}, "run_times": ["melt and quench on the learned potential PET-MAD-S 1.6 (with VASP's single points, to correct its pressure), 6 runs (98 to 103 atoms): 5,272 to 13,126 s each on 4 vCPUs (AMD EPYC, Intel Xeon).", "r²SCAN+rVV10 relaxation in VASP, 6 runs (98 to 103 atoms): 504 to 3,157 s each on 16 vCPUs (AMD EPYC, Intel Xeon).", "r²SCAN response to a field in VASP, 4 runs (98 to 103 atoms): 2,719 to 5,197 s each on 16 vCPUs (AMD EPYC, Intel Xeon).", "r²SCAN+rVV10 force constants in VASP, 4 runs (98 to 103 atoms): 969 to 1,929 s each on 16 vCPUs (AMD EPYC, Intel Xeon).", "r²SCAN+rVV10 elastic constants in VASP, 5 runs (98 to 103 atoms): 1,439 to 4,863 s each on 16 vCPUs (AMD EPYC, Intel Xeon).", "HSE06 levels in VASP, 4 runs (98 to 103 atoms): 563 to 809 s each on 16 vCPUs (AMD EPYC, Intel Xeon).", "r²SCAN optical spectrum in VASP, 4 runs (98 to 103 atoms): 1,358 to 2,195 s each on 16 vCPUs (AMD EPYC, Intel Xeon).", "r²SCAN+rVV10 elastic constants in VASP, with no result: 4,429 s on 16 vCPUs (AMD EPYC)."]}